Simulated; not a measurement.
{"formula": "InAlI4", "space_group": "P2_1/m", "property": "effective masses", "method": {"name": "r²SCAN+rVV10 without spin–orbit coupling or phonons, as the bare bands' conductivity masses, averaged over each edge's carriers at 300 K", "program": "The DFT code and BoltzTraP2 26.3.1", "known_error": "In our tests against HSE06 with spin–orbit coupling, r²SCAN's mean masses were 8% off for the electrons of 12 semiconductors and 13% off for the holes of nine, which were mostly too light."}, "notes": ["A carrier's mass is the harmonic mean over directions.", "The distance to the next band is the least at one k-point, among the states within 0.1 eV of the edge.", "Spin–orbit coupling on its heavy atoms can change the masses markedly.", "Coordinates of k are in the reciprocal axes of the conventional cell.", "The remaining notes are on the crystal's structure and ground state.", "The gap of a halide in r²SCAN+rVV10 is typically 25 to 35% too narrow, by our tests.", "With spin–orbit coupling a gap in r²SCAN+rVV10 is usually too narrow, so it needn't be nearer the real one than the gap without."], "caution": "The crystal's structure or ground state is in some doubt; see the notes after the results.", "structure": {"cell": {"a": 7.081, "b": 11.661, "c": 12.005, "beta": 96.15}, "sites": [["In", "4f", 0.0924, 0.0186, 0.2985], ["Al", "2e", 0.0675, 0.25, 0.0272], ["Al", "2e", 0.2777, 0.25, 0.5572], ["I", "2e", 0.3993, 0.25, 0.3631], ["I", "2e", 0.8271, 0.25, 0.1719], ["I", "2e", 0.8826, 0.25, 0.8333], ["I", "2e", 0.9169, 0.25, 0.5117], ["I", "4f", 0.2741, 0.0718, 0.0525], ["I", "4f", 0.3873, 0.0693, 0.6633]], "relaxed_in": "r²SCAN+rVV10", "starting_structure": "a calculated one from the Materials Project"}, "values": {"electron_mass_mₑ": 1.5, "electron_masses_by_direction_mₑ": {"along b": 0.65, "at 20° from a": 2.9, "at 6° from [101]": 6.1}, "electron_density_of_states_mass_mₑ": 2.2, "effective_density_of_conduction_states_at_300_K_per_cm3": 8.1e+19, "conduction_bottom_at": "zone-boundary point k = (0.5, 0, 0)", "distance_to_the_next_conduction_band_eV": 0.12, "hole_mass_mₑ": 1.1, "hole_masses_by_direction_mₑ": {"along b": 0.61, "at 2° from a": 0.98, "at 2° from the normal to the ab plane": 5.8}, "hole_density_of_states_mass_mₑ": 1.2, "effective_density_of_valence_states_at_300_K_per_cm3": 3.2e+19, "valence_top_at": "zone-boundary point k = (0.5, 0, 0)", "distance_to_the_next_valence_band_eV": 0.23}, "ground_state": {"method": "r²SCAN+rVV10", "program": "dft", "energy_above_hull_meV_per_atom": 0, "magnetic_order": "none"}, "notes_on_the_results": {"notes": ["The remaining notes are on the crystal's structure and ground state.", "The ground state's band edges weren't searched for again with spin–orbit coupling, so its gap with that may be too wide."]}, "run_times": {"this_property": ["r²SCAN+rVV10 single point with band energies, 6 runs (24 atoms, 12 k-points): from 19 s (bands at 12 k-points) to 2.6 min (bands at 320 k-points) on 16 vCPUs (AMD EPYC), summing to 9.2 min.", "BoltzTraP2, band interpolation and Boltzmann transport (24 atoms, 9 bands, 410 irreducible k-points): 6 s on 4 vCPUs (AMD EPYC).", "Together these used 2.5 vCPU-hours."]}}